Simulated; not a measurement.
{"formula": "Sr7CaPd2O12", "space_group": "R32", "property": "Pockels effect", "method": {"name": "r²SCAN perturbation theory for χ⁽²⁾, the Raman tensors, the Born charges and the vibrations at Γ, in a clamped cell at 0 K and at low optical frequency", "program": "The DFT code, with our own scripts for combining those by Veithen, Gonze and Ghosez's formula", "known_error": "In our tests on ten bulk crystals with gaps over 1.5 eV in r²SCAN, a main entry was typically 16% from the measured one and 0.6 to 1.3 times it, but three or four times off against films of AlN and GaN, and other entries were rougher."}, "notes": ["r is in Voigt's notation, with x along a and z along c. Symmetry gives the entries that aren't listed, and all change sign in the inverted crystal.", "Each largest value is over all polarisations of the light and directions of the field. The field's sense, which isn't given, is the one that makes r positive, and its parts' signs follow that.", "A field E changes the refractive index n by −n³rE/2.", "A direction in square brackets is a lattice vector's.", "The remaining notes are on the crystal's structure and ground state.", "In our tests on compounds of Rh, Ir, Pd, Pt or Au with oxygen or a halogen, the gap in r²SCAN was typically 30 to 50% narrower than HSE06's, which may itself be too wide."], "structure": {"cell": {"a": 9.721, "c": 11.686}, "sites": [["Sr", "3a", 0, 0, 0], ["Sr", "9d", 0.3686, 0, 0], ["Sr", "9e", 0.6336, 0, 0.5], ["Ca", "3b", 0, 0, 0.5], ["Pd", "6c", 0, 0, 0.2536], ["O", "18f", 0.0255, 0.1833, 0.1518], ["O", "18f", 0.0254, 0.8445, 0.643]], "relaxed_in": "r²SCAN", "starting_structure": "a guess, made by putting other elements into another crystal's structure, and relaxing or resizing it with learned potentials"}, "values": {"largest_r_pm_per_V": 0.59, "largest_n3r_pm_per_V": 5.56, "largest_n3r_over_the_permittivity_along_the_field_pm_per_V": 0.4, "of_the_largest_r": {"light_polarised": "at θ = 70° from z and φ = −30° from x", "field": "along [110]", "electrons_part_pm_per_V": 0.1, "ions_part_pm_per_V": 0.49, "clamped_permittivity_along_the_field": 14.0, "vibrations_that_give_most": [{"frequency_cm-1": 162, "part_pm_per_V": 0.43, "kinetic_energy": "51% on Sr, 30% on Pd and 18% on O"}, {"frequency_cm-1": 523, "part_pm_per_V": 0.4, "kinetic_energy": "94% on O"}, {"frequency_cm-1": 510, "part_pm_per_V": -0.29, "kinetic_energy": "87% on O and 12% on Pd"}]}, "r_pm_per_V": {"r11": -0.51, "r41": 0.22}, "electrons_parts_pm_per_V": {"r11": -0.12, "r41": 0.0}, "ions_parts_pm_per_V": {"r11": -0.39, "r41": 0.22}, "refractive_indices_for_light_polarised": {"across c": 2.105, "along c": 2.167}}, "ground_state": {"method": "r²SCAN", "program": "dft", "energy_above_hull_meV_per_atom": 0, "magnetic_order": "none"}, "notes_on_the_results": {"notes": ["The electrons' response keeps r²SCAN's own gap, which is about 2.1 eV on its k-mesh, though a mesh can miss the band edges. The cell is clamped, as above its acoustic resonances, so the part that a piezoelectric strain adds is left out.", "The product n³r is largest for about the same light and field as r.", "The ratio of n³r to the clamped permittivity along the field is largest for about the same light and field as r."]}, "run_times": {"this_property": ["r²SCAN DFPT Raman tensors and χ⁽²⁾ with their ground state (22 atoms, 4×4×4 k-mesh, further k-points of its own for the field's response): 3.0 min on 16 vCPUs (Intel Xeon).", "r²SCAN DFPT Γ-point phonons, permittivity and Born charges with their ground state (22 atoms, 54 k-points, further k-points of its own for the field's response): 92 s on 16 vCPUs (AMD EPYC).", "Together these used 73 vCPU-minutes."]}}